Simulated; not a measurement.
{"conductor": "W (bcc)", "boundary": "Σ87 (11 -7 2)[11-2] symmetric tilt boundary", "disorientation_deg": 30.4, "series": ["The resistance of grain boundaries in W (bcc): symmetric tilt about [11-2]", "The resistance of the Σ87 (11 -7 2)[11-2] symmetric tilt boundary in cubic conductors"], "method": "Landauer transmission at zero bias between two semi-infinite perfect crystals, from plane-wave PAW DFT in our DFT code, in r²SCAN, PBEsol, LAK (the meta-GGA of Lebeda, Aschebrock and Kümmel) and PBEsol+SOC (with spin–orbit coupling), all on one structure. The junction's potential comes from a slab of 202 atoms, with about 15 Å or more of each crystal, k-points that span 38 Å or more, a Gaussian smearing of 0.1 eV and no search for lower electronic states. Each crystal's potential comes from a bulk run of its own. The plane waves fade out smoothly around 330 eV in r²SCAN, 330 eV in PBEsol, 570 eV in LAK and 330 eV in PBEsol+SOC. The conductance per area, G, is averaged over the electrons' energies at 300 K, with the atoms at rest, and is summed over 519 inequivalent k-points in r²SCAN, which the program refined. With G₁ and G₂ the perfect crystals' ballistic conductances, the specific resistance is 1/G − (1/G₁ + 1/G₂)/2, a formula that takes the arriving electrons' directions to be randomised. 1 fΩ m² is 10⁻¹⁵ Ω m². In r²SCAN, PBEsol, LAK and PBEsol+SOC we left out the program's second self-consistent run, at 300 K and on refined k-points.", "structure_found_by": "The clean boundary is flat, ordered and at 0 K. 7,101 trials on interatomic potentials, ranked by the learned potential PET-MAD, proposed its forms. r²SCAN relaxed the best in a periodic bicrystal, whose boundaries are about 13 Å apart, and this is the lowest that ended soundly, or the simplest that ties with it. It was then set between two perfect crystals at r²SCAN's lattice, which were held at the offset of that bicrystal's grains, and r²SCAN relaxed the 19 Å between them again, in a slab with about 7 Å or more of each.", "tests": "On 15 ordered grain boundaries in 11 conductors, 25 Å of each crystal in the slab changed the resistance by at most 0.5%. Relaxing a region about 10 Å thicker around each of those boundaries changed its resistance by at most 2%. As a second code, SIESTA with TBtrans repeated 200 of our smaller ordered boundaries in PBEsol, on the same structures and by the same formula. Of those, 95 had a guest, and 183 were drawn at random. It gave no result on 2 more. Our DFT code's whole resistance differed from SIESTA's by a median 1.3%, and by at most 20%.", "lab_check": "This method missed its lab check. As a share of what measured polycrystals show for each boundary crossed, which is itself uncertain by up to twofold, the median resistance of clean coincidence boundaries was about 90% in Al, 20% in Cu and 20% in Ni. Against less certain measurements it was about 50% in Au and 80% in Mo. Aluminium's coherent twin resisted 9 times as much as in its one measurement, in each of two programs. Earlier studies by this method missed too, as real boundaries in bulk metals resisted more than the calculated ones.", "doubts": ["Some of these results are doubtful; see the notes after them."], "results": {"r²SCAN": {"specific_resistance_fOhm_m2": 1.29, "conductance_per_fOhm_m2": 0.4022, "perfect_crystal's_ballistic_conductance_per_fOhm_m2": 0.833, "percent_of_channels_reflected": 51.7, "program's_estimate_of_the_k_sum's_error_in_the_conductance_percent": 0.9}, "PBEsol": {"specific_resistance_fOhm_m2": 1.21, "conductance_per_fOhm_m2": 0.4347, "perfect_crystal's_ballistic_conductance_per_fOhm_m2": 0.916, "percent_of_channels_reflected": 52.5, "program's_estimate_of_the_k_sum's_error_in_the_conductance_percent": 0.9}, "LAK": {"specific_resistance_fOhm_m2": 1.46, "conductance_per_fOhm_m2": 0.3524, "perfect_crystal's_ballistic_conductance_per_fOhm_m2": 0.728, "percent_of_channels_reflected": 51.6, "program's_estimate_of_the_k_sum's_error_in_the_conductance_percent": 0.8}, "PBEsol+SOC": {"specific_resistance_fOhm_m2": 1.43, "conductance_per_fOhm_m2": 0.3681, "perfect_crystal's_ballistic_conductance_per_fOhm_m2": 0.778, "percent_of_channels_reflected": 52.7, "program's_estimate_of_the_k_sum's_error_in_the_conductance_percent": 0.9}}, "range_across_methods_as_percent_of_their_mean": 18.9, "resistivity_that_one_such_boundary_across_a_line_every_10_nm_would_add_uOhm_cm": {"r²SCAN": 12.9, "PBEsol": 12.1, "LAK": 14.6, "PBEsol+SOC": 14.3}, "copper_calculated_likewise": {"boundary": "Σ5 (210)[001] symmetric tilt boundary", "specific_resistance_fOhm_m2": {"r²SCAN": 0.142, "PBEsol": 0.14, "LAK": 0.146}, "this_boundary's_over_that": {"r²SCAN": 9.1, "PBEsol": 8.6, "LAK": 10}}, "the_boundary": {"about": "In r²SCAN, for the clean boundary in the periodic bicrystal. A bond joins atoms within 3.83 Å. An atom is disturbed if its neighbours lie, as a root mean square, over a tenth of the shortest bond from their places in either grain.", "lattice_constants_A": [3.169, 3.169, 3.169], "energy_J_m2": 2.888, "excess_volume_A3_per_A2": 0.36, "repeat's_area_A2": 66.2, "the_boundary's_plane_is": "a glide plane", "disturbed_atoms_per_nm2": 33.2, "net_bonds_missing_per_nm2": 12.1, "shortest_distances_A": {"bicrystal": {"W–W": 2.43}, "bulk": {"W–W": 2.74}}}, "its_electrons": {"method": "r²SCAN", "percent_reflected_at_0.15_eV_below_the_Fermi_level_at_it_and_0.15_eV_above": [50, 52, 56], "least_and_most_Bader_charge_e": {"between_the_crystals": {"W": [-0.18, 0.11]}, "in_the_lower_crystal": {"W": 0.01}}}, "structure": {"repeat_in_the_plane_A": [[7.7624, 0.0, 0.0], [-3.8812, 8.5328, 0.0]], "lower_crystal": {"fills_the_heights_below_A": 3.784, "vectors_A": [[-7.7624, 0.0, 0.0], [-3.8812, -8.5328, 0.0], [2.5875, 0.8827, 0.2402]], "atoms_A": [["W", 5.498, 1.692, 6.546]]}, "atoms_between_A": [["W", 4.201, 0.515, 3.901], ["W", 6.791, 1.396, 4.14], ["W", 1.621, 2.28, 4.379], ["W", 4.21, 3.162, 4.625], ["W", -0.965, 4.042, 4.86], ["W", 1.623, 4.925, 5.103], ["W", 4.21, 5.807, 5.344], ["W", -0.966, 6.689, 5.586], ["W", 1.624, 7.57, 5.828], ["W", -3.552, 8.456, 6.063], ["W", 2.917, 0.802, 6.298], ["W", 5.5, 1.689, 6.541], ["W", 0.327, 2.572, 6.781], ["W", 2.924, 3.455, 7.024], ["W", 5.499, 4.344, 7.274], ["W", 0.321, 5.219, 7.501], ["W", 2.905, 6.103, 7.75], ["W", -2.274, 6.981, 7.991], ["W", 0.326, 7.866, 8.227], ["W", 6.782, 0.21, 8.466], ["W", 1.617, 1.097, 8.696], ["W", 4.206, 1.983, 8.951], ["W", -0.973, 2.866, 9.164], ["W", 1.667, 3.754, 9.401], ["W", 4.21, 4.637, 9.717], ["W", -0.979, 5.533, 9.916], ["W", 1.602, 6.388, 10.164], ["W", 4.169, 7.259, 10.382], ["W", -0.974, 8.177, 10.586], ["W", 5.453, 0.522, 10.891], ["W", 0.288, 1.401, 11.044], ["W", 2.999, 2.277, 11.421], ["W", 5.612, 3.15, 11.554], ["W", 0.47, 3.995, 11.645], ["W", 2.93, 4.94, 12.251], ["W", -2.299, 5.825, 12.368], ["W", 0.17, 6.79, 12.667], ["W", 2.739, 7.628, 12.721], ["W", 1.528, 0.04, 12.773], ["W", -0.412, 4.306, 13.893], ["W", 4.68, 3.361, 13.944], ["W", 2.11, 2.524, 13.998], ["W", -0.358, 1.559, 14.297], ["W", 4.87, 0.674, 14.414], ["W", -1.471, 8.262, 15.021], ["W", 3.671, 7.417, 15.111], ["W", 1.058, 6.543, 15.244], ["W", -1.653, 5.667, 15.622], ["W", 3.512, 4.788, 15.775], ["W", 0.967, 3.911, 16.079], ["W", 6.11, 2.993, 16.284], ["W", 3.543, 2.122, 16.502], ["W", 0.962, 1.266, 16.749], ["W", 6.15, 0.37, 16.948], ["W", -0.274, 8.021, 17.265], ["W", -2.913, 7.133, 17.502], ["W", 2.266, 6.25, 17.714], ["W", -0.324, 5.363, 17.97], ["W", 4.841, 4.476, 18.199], ["W", 2.267, 3.6, 18.438], ["W", -0.334, 2.715, 18.675], ["W", 4.846, 1.836, 18.915], ["W", 2.262, 0.953, 19.165], ["W", 7.44, 0.077, 19.392], ["W", 0.983, 7.721, 19.642], ["W", -1.613, 6.838, 19.885], ["W", 3.559, 5.955, 20.124], ["W", 0.977, 5.068, 20.367], ["W", -1.611, 4.189, 20.602], ["W", 3.564, 3.304, 20.837], ["W", 0.975, 2.423, 21.08], ["W", 6.151, 1.54, 21.321], ["W", 3.564, 0.659, 21.563], ["W", -2.906, 8.309, 21.805], ["W", 2.269, 7.429, 22.041], ["W", -0.319, 6.547, 22.287], ["W", 4.85, 5.663, 22.526], ["W", 2.26, 4.781, 22.765]], "upper_crystal": {"fills_the_heights_above_A": 22.882, "vectors_A": [[7.7624, 0.0, 0.0], [3.8812, 8.5328, 0.0], [-2.5875, -0.8827, 0.2402]], "atoms_A": [["W", -1.617, 6.841, 19.879]]}}, "notes_on_the_results": {"doubts": ["In the transmission's longer slab r²SCAN leaves a force of 0.11 eV/Å on a relaxed atom."]}, "run_times": ["r²SCAN relaxation between two leads, in our DFT code (136 atoms): 15 s on one H100.", "r²SCAN transmission in our DFT code (202 atoms): 268 s on one H100.", "PBEsol transmission in our DFT code (202 atoms): 254 s on one H100.", "LAK transmission in our DFT code (202 atoms): 302 s on one H100.", "PBEsol+SOC transmission in our DFT code (202 atoms): 1,495 s on one H100."]}